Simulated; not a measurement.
{"formula": "CaP4O11", "space_group": "P2_1/c", "property": "orbital make-up of the electronic states", "method": {"name": "r²SCAN, with Löwdin's projections of the states", "program": "our DFT code", "known_error": "In our tests on 61 crystals, our DFT code and VASP agreed within 0.05 eV on a centre and 1 point on a share nine times in ten, but another choice of orbitals often changes a share by 10 to 60% of itself, and typically moves a centre by 0.1 eV, or by 0.3 for an early metal's d and 0.7 for a metal's p."}, "notes": ["Our DFT code projects the states on free atoms' orbitals, made orthogonal by Löwdin's method, and our own script averages over energy, so counts and shares are approximate.", "A shell's centre is the mean energy of the middle 80% of its filled states, over all its element's atoms, and its marks are the means around their 10% and 90% points. Its count includes its share of the bonds, so a formally empty shell has one too.", "Energies are from the valence-band top, and states are counted down to −12 eV. A shell may have gaps between its marks, so its centre is a mean and needn't be a level. Weight in a distant band can pull a mark far out, and the centre too.", "The shares of the highest filled and the lowest empty state are means over any states that are degenerate with them. Those within 0.3 eV can differ, since a flatter band nearby can outweigh that state.", "The empty d shell of Ca is projected on for the shares, and not for the counts.", "The d shell of Ca is wide enough to take in part of the neighbours' states, so its weight in the filled states can be too high.", "The remaining notes are on the crystal's structure and ground state.", "The gap in r²SCAN is typically 20 to 30% too narrow, by our tests."], "caution": "Some of these results are doubtful; see the notes after them.", "structure": {"cell": {"a": 8.617, "b": 12.723, "c": 12.157, "beta": 133.01}, "sites": [["Ca", "4e", 0.0057, 0.0282, 0.2358], ["P", "4e", 0.0019, 0.7128, 0.9073], ["P", "4e", 0.3471, 0.1565, 0.604], ["P", "4e", 0.3478, 0.667, 0.2289], ["P", "4e", 0.3581, 0.504, 0.6699], ["O", "4e", 0.0027, 0.6049, 0.864], ["O", "4e", 0.0277, 0.1939, 0.1759], ["O", "4e", 0.1692, 0.2217, 0.575], ["O", "4e", 0.2195, 0.7338, 0.082], ["O", "4e", 0.2244, 0.6093, 0.2505], ["O", "4e", 0.23, 0.5295, 0.7058], ["O", "4e", 0.2706, 0.0127, 0.0166], ["O", "4e", 0.2839, 0.0933, 0.4792], ["O", "4e", 0.4574, 0.0945, 0.7532], ["O", "4e", 0.4979, 0.5987, 0.2276], ["O", "4e", 0.4921, 0.7464, 0.8552]], "relaxed_in": "r²SCAN", "starting_structure": "a calculated one from the Materials Project"}, "values": {"filled_shells": {"P 3p": {"electrons_per_atom": 1.2, "centre_eV": -5.83, "lower_mark_eV": -10.3, "upper_mark_eV": -1.4}, "O 2p": {"electrons_per_atom": 5.0, "centre_eV": -2.88, "lower_mark_eV": -7.6, "upper_mark_eV": -0.4}}, "shares_within_0.3_eV_of_the_valence_band_top_percent": {"O 2p": 96, "P 3p": 1, "Ca 3d": 1, "the rest": 2}, "shares_within_0.3_eV_of_the_conduction_band_bottom_percent": {"O 2p": 6, "P 3p": 1, "the rest": 93}, "shares_of_the_highest_filled_state_percent": {"O 2p": 96, "P 3p": 1, "the rest": 2}, "shares_of_the_lowest_empty_state_percent": {"O 2p": 4, "P 3p": 1, "the rest": 95}}, "ground_state": {"method": "r²SCAN", "program": "our DFT code", "energy_above_hull_meV_per_atom": 0, "magnetic_order": "none"}, "notes_on_the_results": {"notes": ["What a shell has below the lowest energy that is counted, as in the 2s bands of N, O and F, is left out, so its count can be short. That limit may run through a band here, so the marks and centres of P 3p may depend on it.", "The rest of the states lies in shells that aren't named, such as most elements' outer s, or in no orbital, as between the atoms. At the conduction-band bottom it is so large that the named shells are a poor description. Most metals' empty p shells aren't projected on, so their neighbours' counts and shares take in part of that weight."]}, "run_times": {"this_property": ["Our DFT code, r²SCAN single point with density of states, 2 runs (64 atoms, 3×3×3 k-mesh, 245-point k-mesh for the density of states): 3.5 to 3.9 min each on 16 vCPUs (AMD EPYC).", "Of these, the runs added for the analysis of the shells (methods run: r²SCAN) used 62 vCPU-minutes.", "Of these, the runs added for the analysis of the band edges (methods run: r²SCAN) used 57 vCPU-minutes.", "A calculation may also rest on runs that weren't added for it."]}}